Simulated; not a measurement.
{"material": "BiGaO₃/CaHf₀.₅Ti₀.₅O₃ on DyScO₃(001)", "family": "junctions of perovskite oxides", "design": {"substrate": "DyScO3", "face": "001", "first": "BiGaO3", "second": "CaHf0.5Ti0.5O3"}, "junction": "BiGaO₃/CaHf₀.₅Ti₀.₅O₃ on DyScO₃(001)", "structure": "perovskite", "substrate": "DyScO₃", "face": "(001)", "method": {"program": "dft", "version": "0.2.0 for most permittivities and relaxations of superlattices", "settings": "PAW at 520 eV. Each layer is relaxed in r²SCAN as a strained bulk crystal. Its band edges are those of a dielectric-dependent hybrid, which is PBE0 with its share of exact exchange set once to the inverse of the layer's electronic permittivity in r²SCAN. r²SCAN adds the shifts from a finer k-mesh and from spin–orbit coupling. The potentials at the atoms of an r²SCAN superlattice line up the two layers, whose middles are held while the interfaces relax, and the barriers are the mean of its two interfaces'."}, "check_against_measurements": {"summary": "The barrier for holes was compared with five measured junctions (Schafranek et al., 2011; Treske et al., 2015; Baniecki et al., 2017; Kim et al., 2019; Hoffmann et al., 2026), which are too few for a verdict. Two of the five are photoemission values that their authors think 0.3 and 0.4 eV too small, and two more junctions were left out since laboratories disagree. Its mean error was 0.58 eV in a value, more than the measured values' mean size of 0.34 eV, and 0.43 eV in a change between two junctions, which beats predicting no change (0.73 eV) only through one of the five. Two barriers calculated as 1.1 eV were measured as 0.16 and 0.30 eV, and one calculated as −0.54 eV as 0.15 eV. HSE06, which hadn't been chosen beforehand, did better on the same five, with 0.37 eV in a value and 0.16 eV in a change. The barrier for electrons did worse than predicting no change, with a mean error of 1.2 eV on six junctions, whose values were derived from valence offsets and gaps, or from tunnelling fits that their authors call underestimates (Kim et al., 2017 and 2019; Cho et al., 2021). Alloys and the gaps are unchecked.", "properties": {"barrier for holes": {"bar": "missed, with too few cases, an error in a change of 0.43 eV, against a bar of 0.35 and 0.73 for predicting no change, and an error in a value of 0.58 eV, against a bar of 0.17", "least_change_taken_as_resolved": "0.75 eV"}}, "failed": {"barrier for electrons": "an error in a change of 0.83 eV, against a bar of 0.13 and 0.27 for predicting no change"}}, "warnings": "An alloy is one small ordered cell, the interfaces are undoped, and the atoms don't vibrate. Whether a layer could be grown, or would relax its strain, separate or take another structure, is untested. Each bulk layer keeps a centre of inversion, so a ferroelectric is calculated unpolarised. The superlattice's free planes can polarise. In five junctions with a titanate, barring their moves in the plane changed the r²SCAN line-up by up to 0.05 eV. Relaxed in the DFT code's r²SCAN, eleven alloys' lattice constants lay from 0.1% below to 0.8% above the interpolated ones, so an alloy's strains can be out by that much. Two B cations in equal amounts are in rock-salt order, whose gap may be far from a random alloy's. The layers share an AO plane at one interface and a BO₂ plane at the other, and the barriers are the mean of the two. Those planes leave no charge even where the cations' valences differ, so any electron gas is left out.", "definitions": "The barrier for electrons is the second layer's conduction edge less the first's, and that for holes is the first's valence edge less the second's. Of the four methods, the last is the result, and the only one that the check against measurements speaks of. The substrate only sets the lattice in the plane. Strain is positive under tension, against a lattice that in an alloy is interpolated linearly between calculated ones.", "barriers_from_the_first_layer_into_the_second_eV": {"r²SCAN": {"electrons": -0.483, "holes": 0.824}, "HSE06": {"electrons": -0.087, "holes": 0.994}, "dielectric-dependent hybrid": {"electrons": -0.011, "holes": 1.201}, "that hybrid with spin–orbit coupling": {"electrons": 0.647, "holes": 1.14}}, "calculated_alignment": "straddling (type I)", "layers": [{"material": "BiGaO₃", "is_an_ordered_model_of_an_alloy": false, "strains_along_the_cell_vectors_in_the_plane_percent": [1.49, 1.49], "principal_strains_in_the_plane_percent": [1.49, 1.49], "strain_along_the_growth_percent": -1.66, "mean_bonds_A": {"Ga–O": 2.009}, "mean_B_O_B_angles_degrees": {"in the plane": 152.3, "across the plane": 150.2}, "electronic_permittivity_r2scan": 6.26, "share_of_exact_exchange": 0.16, "orbitals_of_the_edges_r2scan": {"valence": {"O 2p": 0.827, "Bi 6s": 0.158}, "conduction": {"O 2s": 0.119, "O 2p": 0.192, "Bi 6p": 0.686}}, "gap_eV": {"r²SCAN": 3.049, "HSE06": 3.654, "dielectric-dependent hybrid": 3.726, "that hybrid with spin–orbit coupling": 3.096}, "structure_before_relaxing_A": {"symbols": ["O", "O", "O", "O", "O", "O", "O", "O", "O", "O", "O", "O", "Ga", "Ga", "Ga", "Ga", "Bi", "Bi", "Bi", "Bi"], "cell": [[5.567, 0.0, 0.0], [0.0, 5.567, 0.0], [0.0, 0.0, 7.688242]], "positions": [[1.252575, 1.530925, -0.192205], [4.036075, 1.252575, 0.192205], [1.530925, 4.314425, -0.192205], [4.314425, 4.036075, 0.192205], [0.278351, 0.0, 1.92206], [2.505149, 2.7835, 1.92206], [1.252575, 1.530925, 4.036326], [4.036075, 1.252575, 3.651916], [1.530925, 4.314425, 4.036326], [4.314425, 4.036075, 3.651916], [-0.278351, 0.0, 5.766181], [3.061851, 2.7835, 5.766181], [0.0, 0.0, 0.0], [2.7835, 2.7835, 0.0], [0.0, 0.0, 3.844121], [2.7835, 2.7835, 3.844121], [2.7835, 0.0, 1.92206], [0.0, 2.7835, 1.92206], [2.7835, 0.0, 5.766181], [0.0, 2.7835, 5.766181]]}, "structure_after_relaxing_A": {"symbols": ["O", "O", "O", "O", "O", "O", "O", "O", "O", "O", "O", "O", "Ga", "Ga", "Ga", "Ga", "Bi", "Bi", "Bi", "Bi"], "cell": [[5.567, 0.0, 0.0], [0.0, 5.567, 0.0], [0.0, 0.0, 7.628127]], "positions": [[1.139185, 1.628681, 7.288741], [3.922685, 1.154819, 0.339386], [1.644315, 4.412181, 7.288741], [4.427815, 3.938319, 0.339386], [0.489076, 0.133057, 1.907032], [2.294424, 2.916557, 1.907032], [1.139185, 1.628681, 4.15345], [3.922685, 1.154819, 3.474677], [1.644315, 4.412181, 4.15345], [4.427815, 3.938319, 3.474677], [5.077924, -0.133057, 5.721095], [3.272576, 2.650443, 5.721095], [0.0, -0.0, 0.0], [2.7835, 2.7835, 0.0], [-0.0, -0.0, 3.814064], [2.7835, 2.7835, 3.814064], [2.822509, -0.239638, 1.907032], [-0.039009, 2.543862, 1.907032], [2.744491, 0.239638, 5.721095], [0.039009, 3.023138, 5.721095]]}}, {"material": "CaHf₀.₅Ti₀.₅O₃", "is_an_ordered_model_of_an_alloy": true, "strains_along_the_cell_vectors_in_the_plane_percent": [0.83, 0.83], "principal_strains_in_the_plane_percent": [0.83, 0.83], "strain_along_the_growth_percent": -0.53, "mean_bonds_A": {"Hf–O": 2.077, "Ti–O": 1.973}, "mean_B_O_B_angles_degrees": {"in the plane": 151.4, "across the plane": 149.3}, "electronic_permittivity_r2scan": 4.76, "share_of_exact_exchange": 0.21, "orbitals_of_the_edges_r2scan": {"valence": {"O 2p": 0.989}, "conduction": {"O 2p": 0.038, "Hf 5d": 0.196, "Ti 3d": 0.763}}, "gap_eV": {"r²SCAN": 3.39, "HSE06": 4.561, "dielectric-dependent hybrid": 4.916, "that hybrid with spin–orbit coupling": 4.883}, "structure_before_relaxing_A": {"symbols": ["O", "O", "O", "O", "O", "O", "O", "O", "O", "O", "O", "O", "Hf", "Ti", "Ti", "Hf", "Ca", "Ca", "Ca", "Ca"], "cell": [[5.567, 0.0, 0.0], [0.0, 5.567, 0.0], [0.0, 0.0, 7.769225]], "positions": [[1.252575, 1.530925, -0.194227], [4.036075, 1.252575, 0.194227], [1.530925, 4.314425, -0.194227], [4.314425, 4.036075, 0.194227], [0.278355, 0.0, 1.942306], [2.505145, 2.7835, 1.942306], [1.252575, 1.530925, 4.07884], [4.036075, 1.252575, 3.690385], [1.530925, 4.314425, 4.07884], [4.314425, 4.036075, 3.690385], [-0.278355, 0.0, 5.826919], [3.061855, 2.7835, 5.826919], [0.0, 0.0, 0.0], [2.7835, 2.7835, 0.0], [0.0, 0.0, 3.884613], [2.7835, 2.7835, 3.884613], [2.7835, 0.0, 1.942306], [0.0, 2.7835, 1.942306], [2.7835, 0.0, 5.826919], [0.0, 2.7835, 5.826919]]}, "structure_after_relaxing_A": {"symbols": ["O", "O", "O", "O", "O", "O", "O", "O", "O", "O", "O", "O", "Hf", "Ti", "Ti", "Hf", "Ca", "Ca", "Ca", "Ca"], "cell": [[5.567, 0.0, 0.0], [0.0, 5.567, 0.0], [-0.02629, 0.0, 7.766827]], "positions": [[1.170593, 1.66156, 7.395787], [3.894491, 1.18559, 0.37327], [1.646219, 4.38141, 7.393557], [4.370117, 3.90544, 0.37104], [0.503182, 0.153618, 1.998858], [2.267173, 2.937118, 1.884555], [1.097845, 1.59791, 4.256683], [3.967238, 1.12194, 3.512373], [1.573472, 4.44506, 4.254454], [4.442864, 3.96909, 3.510144], [5.037527, -0.153618, 5.767969], [3.273537, 2.629882, 5.882272], [0.0, 0.0, 0.0], [2.7835, 2.7835, -0.0], [-0.013145, 0.0, 3.883413], [2.770355, 2.7835, 3.883413], [2.829168, -0.238511, 1.930939], [-0.058813, 2.544989, 1.952475], [2.711542, 0.238511, 5.835888], [0.032522, 3.022011, 5.814352]]}}], "superlattice": {"thicknesses_A": {"BiGaO₃": 21.0, "CaHf₀.₅Ti₀.₅O₃": 25.2}, "atoms_held": [1, 3, 6, 8, 11, 14, 17, 20, 23, 26, 29, 31, 34, 36, 39, 42, 45, 48, 51, 53, 56, 59, 63, 66, 70, 73, 76, 79, 82, 85, 89, 92, 95, 98, 102, 105, 108, 111, 115, 118], "structure_before_relaxing_A": {"symbols": ["O", "O", "O", "O", "O", "O", "O", "O", "O", "O", "O", "O", "O", "O", "O", "O", "O", "O", "O", "O", "O", "O", "O", "O", "O", "O", "O", "O", "O", "O", "O", "O", "O", "Ga", "Ga", "Ga", "Ga", "Ga", "Ga", "Ga", "Ga", "Ga", "Ga", "Ga", "Bi", "Bi", "Bi", "Bi", "Bi", "Bi", "Bi", "Bi", "Bi", "Bi", "Bi", "O", "O", "O", "O", "O", "O", "O", "O", "O", "O", "O", "O", "O", "O", "O", "O", "O", "O", "O", "O", "O", "O", "O", "O", "O", "O", "O", "O", "O", "O", "O", "O", "O", "O", "O", "O", "O", "O", "O", "Hf", "Hf", "Hf", "Ti", "Ti", "Ti", "Ti", "Ti", "Ti", "Ti", "Hf", "Hf", "Hf", "Ca", "Ca", "Ca", "Ca", "Ca", "Ca", "Ca", "Ca", "Ca", "Ca", "Ca", "Ca", "Ca"], "cell": [[5.567, 0.0, 0.0], [0.0, 5.567, 0.0], [-0.085442, 0.0, 46.219537]], "positions": [[1.053743, 1.628681, 45.880151], [1.139185, 1.628681, 7.288741], [1.139185, 1.628681, 14.916868], [3.922685, 1.154819, 7.967513], [3.922685, 1.154819, 15.59564], [1.558872, 4.412181, 45.880151], [1.644315, 4.412181, 7.288741], [1.644315, 4.412181, 14.916868], [4.427815, 3.938319, 7.967513], [4.427815, 3.938319, 15.59564], [0.489076, 0.133057, 1.907032], [0.489076, 0.133057, 9.535159], [0.489076, 0.133057, 17.163286], [2.294424, 2.916557, 1.907032], [2.294424, 2.916557, 9.535159], [2.294424, 2.916557, 17.163286], [1.139185, 1.628681, 4.15345], [1.139185, 1.628681, 11.781577], [1.139185, 1.628681, 19.409704], [3.922685, 1.154819, 3.474677], [3.922685, 1.154819, 11.102804], [3.922685, 1.154819, 18.730931], [1.644315, 4.412181, 4.15345], [1.644315, 4.412181, 11.781577], [1.644315, 4.412181, 19.409704], [4.427815, 3.938319, 3.474677], [4.427815, 3.938319, 11.102804], [4.427815, 3.938319, 18.730931], [5.077924, 5.433943, 5.721095], [5.077924, 5.433943, 13.349222], [3.272576, 2.650443, 5.721095], [3.272576, 2.650443, 13.349222], [3.272576, 2.650443, 20.977349], [0.0, 0.0, -0.0], [0.0, 0.0, 7.628127], [0.0, 0.0, 15.256254], [2.7835, 2.7835, 7.628127], [2.7835, 2.7835, 15.256254], [0.0, 0.0, 3.814064], [0.0, 0.0, 11.442191], [0.0, 0.0, 19.070318], [2.7835, 2.7835, 3.814064], [2.7835, 2.7835, 11.442191], [2.7835, 2.7835, 19.070318], [2.822509, 5.327362, 1.907032], [2.822509, 5.327362, 9.535159], [2.822509, 5.327362, 17.163286], [5.527991, 2.543862, 1.907032], [5.527991, 2.543862, 9.535159], [5.527991, 2.543862, 17.163286], [2.744491, 0.239638, 5.721095], [2.744491, 0.239638, 13.349222], [0.039009, 3.023138, 5.721095], [0.039009, 3.023138, 13.349222], [0.039009, 3.023138, 20.977349], [1.190311, 1.66156, 22.548016], [1.164021, 1.66156, 30.314843], [1.137731, 1.66156, 38.08167], [3.887919, 1.18559, 23.292326], [3.861629, 1.18559, 31.059153], [3.835339, 1.18559, 38.82598], [3.894491, 1.18559, 0.37327], [1.665937, 4.38141, 22.545786], [1.639647, 4.38141, 30.312613], [1.613357, 4.38141, 38.07944], [4.363545, 3.90544, 23.290096], [4.337255, 3.90544, 31.056923], [4.310965, 3.90544, 38.82375], [4.370117, 3.90544, 0.37104], [0.49661, 0.153618, 24.917914], [0.47032, 0.153618, 32.684741], [0.44403, 0.153618, 40.451568], [2.260601, 2.937118, 24.803611], [2.234311, 2.937118, 32.570438], [2.208021, 2.937118, 40.337265], [1.091273, 1.59791, 27.175739], [1.064983, 1.59791, 34.942566], [1.038693, 1.59791, 42.709393], [3.960666, 1.12194, 26.431429], [3.934376, 1.12194, 34.198256], [3.908086, 1.12194, 41.965083], [1.5669, 4.44506, 27.17351], [1.54061, 4.44506, 34.940337], [1.51432, 4.44506, 42.707164], [4.436292, 3.96909, 26.4292], [4.410002, 3.96909, 34.196027], [4.383712, 3.96909, 41.962854], [5.057245, 5.413382, 20.920198], [5.030955, 5.413382, 28.687025], [5.004665, 5.413382, 36.453852], [4.978375, 5.413382, 44.220679], [3.266965, 2.629882, 28.801328], [3.240675, 2.629882, 36.568155], [3.214385, 2.629882, 44.334982], [-0.006572, 0.0, 22.919056], [-0.032862, 0.0, 30.685883], [-0.059152, 0.0, 38.45271], [2.776928, 2.7835, 22.919056], [2.750638, 2.7835, 30.685883], [2.724348, 2.7835, 38.45271], [2.7835, 2.7835, 0.0], [-0.019717, 0.0, 26.802469], [-0.046007, 0.0, 34.569296], [-0.072297, 0.0, 42.336123], [2.763783, 2.7835, 26.802469], [2.737493, 2.7835, 34.569296], [2.711203, 2.7835, 42.336123], [2.822596, 5.328489, 24.849995], [2.796306, 5.328489, 32.616822], [2.770016, 5.328489, 40.383649], [5.501615, 2.544989, 24.871531], [5.475325, 2.544989, 32.638358], [5.449035, 2.544989, 40.405185], [2.73126, 0.238511, 20.988117], [2.70497, 0.238511, 28.754944], [2.67868, 0.238511, 36.521771], [2.65239, 0.238511, 44.288598], [0.02595, 3.022011, 28.733408], [-0.00034, 3.022011, 36.500235], [-0.02663, 3.022011, 44.267062]]}, "structure_after_relaxing_A": {"symbols": ["O", "O", "O", "O", "O", "O", "O", "O", "O", "O", "O", "O", "O", "O", "O", "O", "O", "O", "O", "O", "O", "O", "O", "O", "O", "O", "O", "O", "O", "O", "O", "O", "O", "Ga", "Ga", "Ga", "Ga", "Ga", "Ga", "Ga", "Ga", "Ga", "Ga", "Ga", "Bi", "Bi", "Bi", "Bi", "Bi", "Bi", "Bi", "Bi", "Bi", "Bi", "Bi", "O", "O", "O", "O", "O", "O", "O", "O", "O", "O", "O", "O", "O", "O", "O", "O", "O", "O", "O", "O", "O", "O", "O", "O", "O", "O", "O", "O", "O", "O", "O", "O", "O", "O", "O", "O", "O", "O", "O", "Hf", "Hf", "Hf", "Ti", "Ti", "Ti", "Ti", "Ti", "Ti", "Ti", "Hf", "Hf", "Hf", "Ca", "Ca", "Ca", "Ca", "Ca", "Ca", "Ca", "Ca", "Ca", "Ca", "Ca", "Ca", "Ca"], "cell": [[5.567, 0.0, 0.0], [0.0, 5.567, 0.0], [-0.085442, 0.0, 46.219537]], "positions": [[1.164628, 1.608894, 45.856133], [1.139185, 1.628681, 7.288741], [1.121595, 1.62873, 14.926002], [3.922685, 1.154819, 7.967513], [3.88791, 1.125613, 15.578448], [1.602692, 4.388063, 45.893737], [1.644315, 4.412181, 7.288741], [1.634108, 4.404064, 14.912264], [4.427815, 3.938319, 7.967513], [4.417633, 3.940808, 15.599858], [0.508641, 0.089614, 1.86302], [0.489076, 0.133057, 9.535159], [0.486996, 0.132663, 17.159702], [2.439002, 2.937151, 1.88981], [2.294424, 2.916557, 9.535159], [2.302726, 2.887598, 17.165864], [1.243752, 1.559627, 4.19374], [1.139185, 1.628681, 11.781577], [1.116741, 1.632083, 19.365459], [4.03286, 1.229295, 3.410233], [3.922685, 1.154819, 11.102804], [3.908922, 1.128708, 18.7064], [1.706972, 4.435305, 4.080065], [1.644315, 4.412181, 11.781577], [1.590038, 4.354746, 19.461631], [4.46934, 3.930806, 3.499874], [4.427815, 3.938319, 11.102804], [4.467244, 3.874696, 18.789288], [5.125958, 5.397143, 5.704332], [5.077924, 5.433943, 13.349222], [3.282556, 2.675848, 5.723845], [3.272576, 2.650443, 13.349222], [3.259456, 2.630838, 20.994891], [-0.004608, -0.011644, -0.063413], [0.0, 0.0, 7.628127], [-0.004885, -0.013013, 15.250322], [2.7835, 2.7835, 7.628127], [2.789223, 2.792228, 15.260151], [0.001147, 0.015833, 3.777688], [0.0, 0.0, 11.442191], [-0.006386, -0.000816, 19.075196], [2.76712, 2.766653, 3.817275], [2.7835, 2.7835, 11.442191], [2.799633, 2.778606, 19.08773], [2.729817, 5.270283, 1.888907], [2.822509, 5.327362, 9.535159], [2.8329, 5.361322, 17.149222], [5.333115, 2.545518, 1.855804], [5.527991, 2.543862, 9.535159], [5.578395, 2.521239, 17.163773], [2.657002, 0.236257, 5.724762], [2.744491, 0.239638, 13.349222], [-0.036009, 3.05383, 5.69682], [0.039009, 3.023138, 13.349222], [0.081715, 3.041543, 20.812272], [1.231108, 1.661061, 22.564573], [1.164021, 1.66156, 30.314843], [1.139126, 1.660257, 38.083711], [3.932955, 1.228123, 23.306911], [3.861629, 1.18559, 31.059153], [3.832079, 1.188444, 38.833191], [4.024457, 1.236349, 0.349273], [1.707731, 4.41329, 22.56682], [1.639647, 4.38141, 30.312613], [1.612092, 4.381745, 38.084303], [4.364049, 3.936489, 23.320998], [4.337255, 3.90544, 31.056923], [4.30739, 3.905568, 38.832844], [4.42627, 3.954396, 0.28861], [0.513095, 0.163618, 24.926741], [0.47032, 0.153618, 32.684741], [0.429191, 0.15739, 40.469748], [2.265936, 2.941341, 24.802581], [2.234311, 2.937118, 32.570438], [2.202393, 2.938299, 40.341594], [1.096304, 1.603757, 27.180743], [1.064983, 1.59791, 34.942566], [1.008662, 1.625518, 42.717111], [3.968563, 1.130575, 26.432075], [3.934376, 1.12194, 34.198256], [3.881892, 1.11064, 42.000793], [1.569146, 4.448408, 27.178737], [1.54061, 4.44506, 34.940337], [1.521486, 4.458884, 42.715474], [4.439544, 3.977774, 26.431177], [4.410002, 3.96909, 34.196027], [4.375574, 3.968975, 42.011876], [5.07244, 5.464175, 20.941695], [5.032103, 5.417558, 28.688412], [5.004665, 5.413382, 36.453852], [5.02898, 5.436028, 44.275205], [3.269491, 2.632467, 28.802074], [3.240675, 2.629882, 36.568155], [3.194093, 2.629712, 44.330606], [0.009408, 0.004318, 22.934383], [-0.032862, 0.0, 30.685883], [-0.060484, 0.001994, 38.467771], [2.803149, 2.796991, 22.921332], [2.750638, 2.7835, 30.685883], [2.723605, 2.785389, 38.4475], [2.700423, 2.759776, -0.088539], [-0.014126, 0.00576, 26.807638], [-0.046007, 0.0, 34.569296], [-0.074559, 0.013, 42.392235], [2.767855, 2.790557, 26.802189], [2.737493, 2.7835, 34.569296], [2.689419, 2.783076, 42.323476], [2.835413, 5.342228, 24.843519], [2.796306, 5.328489, 32.616822], [2.762528, 5.33418, 40.394861], [5.508399, 2.550642, 24.88186], [5.475325, 2.544989, 32.638358], [5.437961, 2.547481, 40.430029], [2.743412, 0.261115, 20.922129], [2.706432, 0.242988, 28.75683], [2.67868, 0.238511, 36.521771], [2.676411, 0.20701, 44.292253], [0.028504, 3.024305, 28.735342], [-0.00034, 3.022011, 36.500235], [-0.073295, 3.047236, 44.316324]]}}, "run_times": ["r²SCAN relaxation of a strained layer in the DFT code, 4 runs (20 atoms): 63 to 88 s each on 16 vCPUs (AMD EPYC, Intel Xeon).", "r²SCAN bands and permittivity of a strained layer in the DFT code, 2 runs (20 atoms): 86 to 157 s each on 16 vCPUs (Intel Xeon).", "r²SCAN, HSE06, dielectric-dependent hybrid and spin–orbit levels of a strained layer in the DFT code, 2 runs (20 atoms): 170 to 191 s each on 16 vCPUs (Intel Xeon).", "r²SCAN relaxation of the superlattice (120 atoms): 652 s on 16 vCPUs (Intel Xeon)."]}